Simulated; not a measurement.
{"formula": "Zn2Sn2As3N", "space_group": "C2", "property": "point defect", "of": {"defect": "N vacancy"}, "method": {"name": "HSE06 supercell at one k-point, with the atoms held where r²SCAN left them after a search in PBEsol, and corrected for its size", "program": "VASP 6.6.1, with our DFT code for the band gap and the permittivities, and pydefect 0.10.1 for the correction", "known_error": "Seven anion vacancies' levels were 0.5 eV from measured ones on average; those tests had no host whose gap r²SCAN closes."}, "notes": ["VASP then ran HSE06 on one of the defect's structures and on the perfect cell, with the atoms held. Those are the states that were stable in r²SCAN or might become so, and the hybrid hasn't tested any other charge. The valence-band top is the perfect cell's highest level, moved by r²SCAN's step from its k-point to the true top, and the gap of 0.3 eV is HSE06's by our DFT code.", "A shallow level's depth isn't the hybrid's own, since the model takes its mass and permittivity from the study in r²SCAN.", "The values leave out spin–orbit coupling."], "caution": "Some of these results are doubtful; see the notes after them.", "values": {"host_band_gap_eV": 0.28, "stable_charges": [1, 0], "further_charges_may_be_stable": true, "transition_levels": [{"charges": "+1/0", "above_valence_band_eV": 0.28, "below_conduction_band_eV": 0.0, "kind": "shallow donor"}]}, "structure": {"cell": {"a": 12.356, "b": 5.621, "c": 5.576, "beta": 116.45}, "sites": [["Zn", "4c", 0.1066, 0, 0.8103], ["Sn", "4c", 0.1169, 0.4271, 0.3949], ["As", "2a", 0, 0.7284, 0], ["As", "4c", 0.2488, 0.7098, 0.7829], ["N", "2b", 0, 0.2142, 0.5]], "relaxed_in": "r²SCAN", "starting_structure": "a calculated one from the Open Quantum Materials Database"}, "ground_state": {"method": "r²SCAN", "program": "our DFT code", "energy_above_hull_meV_per_atom": 92, "magnetic_order": "none"}, "notes_on_the_results": {"notes": ["Charges from +3 to +1 were calculated, in a supercell of 48 atoms whose images lie 10.5 Å apart. There, at one mean-value k-point, away from Γ, VASP relaxed six defect structures with PBEsol, and then, with r²SCAN, the best at each charge that the defect held. A relaxation stops, often at its first step in the second functional, once it is predicted to gain under 4 meV more in the first or 8 meV in the second, and that gain is counted. One that runs out of steps may have up to 50 meV left. The size correction (after Kumagai and Oba) uses a static permittivity of 16 to 21 by axis, from our DFT code's perturbation theory with r²SCAN. That functional gives this crystal next to no gap, so the permittivity is a rough one, from a coarse k-mesh that avoids the points of high symmetry.", "As the Fermi level rises through the gap, the defect's charge goes from +1 to 0. (+1/0) is shallow: no supercell had that charge, and a hydrogen-like model with a calculated band mass of 0.072 free-electron masses binds it by under 0.01 eV. No negative state was found to be stable in the gap.", "Counting from the valence-band top, the study from r²SCAN's energies, in the same gap, has (+1/0) shallow, under 0.01 eV from the conduction-band bottom by a hydrogen-like model.", "At a charge of +1, its 2 nearest Zn (at first 2.04 Å away) move about 0.65 Å outwards, and its 2 nearest Sn (at first 2.15 Å away) move about 0.2 Å inwards.", "No run was made at a charge of 0, so a deeper state there isn't ruled out. No run was made at a negative charge, since the search stops where PBEsol shows no level of the defect's own for more electrons, so such a state isn't ruled out.", "With so narrow a gap in r²SCAN the bands are far from parabolic, so the band mass is rough, and so is a shallow level's depth.", "In r²SCAN the crystal's bands meet or nearly do, so its step to the valence-band top is rough.", "The remaining notes are on the crystal's structure and ground state.", "The ground state's bands, in r²SCAN, touch or overlap only slightly, and that functional can close a real gap."]}, "run_times": {"this_property": ["Our DFT code, r²SCAN single point (8 atoms, 48 k-points): 9 s on 4 vCPUs (Intel Xeon Platinum 8488C).", "Our DFT code, HSE06 single point with band energies, 3 runs (8 atoms, 5×5×5 k-mesh): from 2.7 min (bands at 2 k-points) to 3.3 min (bands at 5 k-points) on 16 vCPUs (AMD EPYC), summing to 9.0 min.", "Our DFT code, r²SCAN single point with band energies (8 atoms, 135 k-points, bands at 4 k-points): 19 s on 4 vCPUs (Intel Xeon Platinum 8488C).", "Our DFT code, r²SCAN DFPT permittivity and Born charges with their ground state (8 atoms, 48 k-points): 7.2 min on 4 vCPUs (AMD EPYC).", "Our DFT code, r²SCAN DFPT Γ-point phonons with their ground state (8 atoms, 48 k-points): 38 min on 4 vCPUs (Intel Xeon 6975P-C).", "pydefect, finite-size charge corrections, 8 runs: 2 to 3 s each on 4 vCPUs, summing to 17 s.", "Its runs, timed or not, include those on the perfect crystal, and the semilocal search for the defect's structures."]}}